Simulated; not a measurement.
{"formula": "Li6NpO6", "space_group": "R-3m", "property": "relaxed structure and formation energy", "method": {"name": "r²SCAN+U (U = 1 eV on Np)", "program": "dft", "known_error": "On 18 oxides and halides of Np and Pu in our tests, each left out of the fit of its elements' energies, it missed measured formation enthalpies by 0.04 eV per atom on average, but, partly against estimated enthalpies, it put some halides 0.05 to 0.27 too low."}, "notes": ["A learned potential took the relaxation's first steps, and DFT finished it. No distortion of lower symmetry was looked for, except any that an order of spins or orbitals brings, so the crystal may be unstable against one.", "The values with spin–orbit coupling rest on a further run, with no atom moved and the spins started along c. All the others leave it out.", "The hull is built from a list of measured and predicted phases of these elements, in the same method. Most of those were relaxed by a learned potential and then loosely by DFT, which in a few left the potential's cell as it was.", "The energies of the metals with a U, and of O₂, F₂ and Cl₂, each have a shift that is fitted to measured formation enthalpies.", "The formation energy is relative to bcc Li, Np's fitted energy and O₂'s fitted energy.", "Our list of phases has no other structure of this formula, so none was compared.", "The moments on neptunium are the spins alone, without the orbital moment, which opposes the spin and is usually as large or larger. The real moments on neptunium, and their order, may be quite different, or they may vanish.", "Neptunium has no stable isotope, so this crystal is radioactive.", "Its gap is called direct or indirect in the zone of the magnetic cell, which is twice as large as the crystal's primitive cell and folds its bands.", "The formation energy isn't corrected for spin–orbit coupling.", "In our tests on NpO₂ and PuO₂, the gap in r²SCAN+U was 0.9 to 1.4 eV too narrow (against the measured gaps in McCleskey et al., J. Appl. Phys. 113, 013515, 2013).", "With spin–orbit coupling a gap in r²SCAN+U is usually too narrow, so it needn't be nearer the real one than the gap without.", "r²SCAN+U can choose the wrong magnetic order, or give one to a crystal that really has none."], "caution": "Some of these results are doubtful; see the notes after them.", "values": {"formation_energy_eV_per_atom": -2.488, "energy_above_hull_meV_per_atom": 0, "band_gap_eV": 3.11, "gap_is_direct": true, "least_direct_gap_eV": 3.11, "density_g_per_cm3": 4.24, "volume_Å3_per_atom": 11.3, "magnetic_order": "antiferromagnetic", "kind_of_order_is_decided_in_this_method": false, "net_moment_μB_per_formula_unit": 0.0, "band_gap_with_spin_orbit_eV": 2.67, "dimensions_of_bonding": 3, "is_polar": false, "nearest_neighbours_Å": {"Li–O": 1.94, "Np–O": 2.08}, "neighbours": {"Li": "4 O (2 at 1.94 and 2 at 1.98 Å) [LiO₄, with angles of 90, 102 and 133°]", "Np": "6 O at 2.08 Å [NpO₆ octahedron, angles 84 to 96°]", "O": "4 Li (2 at 1.94 and 2 at 1.98 Å) and 1 Np at 2.08 Å"}, "shortest_distances_of_other_pairs_Å": {"Li–Li": 2.43, "Li–Np": 2.94}, "lowest_mixture_of_other_formulas": [{"formula": "Li4NpO5", "space_group": "I4/m", "share_of_atoms": 0.769, "formation_energy_eV_per_atom": -2.602, "structure_is_from": "the Materials Project"}, {"formula": "Li2O", "space_group": "Fm-3m", "share_of_atoms": 0.231, "formation_energy_eV_per_atom": -2.031, "structure_is_from": "the Materials Project"}], "energy_above_that_mixture_meV_per_atom": -18}, "structure": {"cell": {"a": 8.319, "c": 7.353}, "sites": [["Li", "18f", 0.354, 0, 0], ["Np", "3a", 0, 0, 0], ["O", "18h", 0.1232, 0.8768, 0.1464]], "relaxed_in": "r²SCAN+U (U = 1 eV on Np)", "before_relaxation": {"source": "a calculated one, made by putting other elements into a structure from the Materials Project or the Crystallography Open Database and relaxing it with the learned potential PET-OMat", "space_group": "R-3m", "cell": {"a": 8.38, "c": 7.414}, "sites": [["Li", "18f", 0.354, 0, 0], ["Np", "3a", 0, 0, 0], ["O", "18h", 0.1227, 0.8773, 0.1466]]}}, "notes_on_the_results": {"notes": ["The lowest orders that were compared lie within 1 meV per magnetic atom of each other, so in this method the crystal would order only below about 10 K, if at all, unless other pairs of spins couple more strongly.", "Through its 4 O, Li shares edges with 3 Li and 1 Np, and corners with 6 Li (Li–O–Li 96 to 136°) and 2 Np. Through its 6 O, Np shares edges with 6 Li, and corners with 12 Li.", "The relaxed crystal is itself among the listed phases, one built by analogy with a form of Li₆UO₆.", "The magnetic order is undecided, since the lowest states are too close to rank with confidence.", "The gap depends on the order: in r²SCAN+U and on the same k-points, another state, with a net moment of 1.0 μB per formula unit, has a gap that is 0.10 eV narrower.", "Occupations of the f shells' natural orbitals, out of 1 for each spin, with U = 1 eV on Np: Np, majority 1.00, 0.37 × 3, 0.14, 0.12 × 2 and minority 0.28, 0.26 × 2, 0.13, 0.12 × 2, 0.00. These 5f orbitals are found without spin–orbit coupling, which would mix them, so the real states are combinations of them.", "The electrons with a U may settle in several states, and this is the lowest that a search found in this cell."]}, "run_times": {"relaxation_and_ground_state": ["r²SCAN+U single point, 12 runs: from 9 s (13 atoms, 54 k-points, light settings) to 81 s (13 atoms, 350 k-points, spin-polarised) on 4 vCPUs, summing to 7.2 min.", "r²SCAN+U single point, 3 runs (spin-polarised): from 7 s (13 atoms, 80 k-points) to 14 s (26 atoms, 175 k-points) on 16 vCPUs, summing to 35 s.", "r²SCAN+U search for the lowest filling of the orbitals, 2 runs (spin-polarised, light settings): 18 s (26 atoms, 9 k-points) and 70 s (13 atoms, 3×3×3 k-mesh) on 4 vCPUs (Intel Xeon).", "r²SCAN+U relaxation (13 atoms, 80 k-points, spin-polarised, 4 steps): 19 s on 16 vCPUs (Intel Xeon).", "r²SCAN+U single point with band energies, 2 runs (26 atoms, 175 k-points, spin-polarised): 19 s (bands at 32 k-points) and 24 s (bands at 43 k-points) on 16 vCPUs (Intel Xeon).", "r²SCAN+U single point with band energies (26 atoms, 3×3×3 k-mesh, bands at 9 k-points, spin-polarised): 38 s on 4 vCPUs (Intel Xeon).", "r²SCAN+U+SOC single point with band energies, 2 runs (26 atoms, 3×3×3 k-mesh): 78 s (bands at 9 k-points) and 2.9 min (with a search for the band edges over many further k-points) on 16 vCPUs (Intel Xeon).", "Together these used 2.2 vCPU-hours."]}}